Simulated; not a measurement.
{"formula": "Zr2Bi", "space_group": "C2/m", "property": "orbital make-up of the electronic states", "method": {"name": "r²SCAN, with Löwdin's projections of the states", "program": "our DFT code", "known_error": "In our tests on 61 crystals, our DFT code and VASP agreed within 0.05 eV on a centre and 1 point on a share nine times in ten, but another choice of orbitals often changes a share by 10 to 60% of itself, and typically moves a centre by 0.1 eV, or by 0.3 for an early metal's d and 0.7 for a metal's p."}, "notes": ["Our DFT code projects the states on free atoms' orbitals, made orthogonal by Löwdin's method, and our own script averages over energy, so counts and shares are approximate.", "A shell's centre is the mean energy of the middle 80% of its filled states, over all its element's atoms, and its marks are the means around their 10% and 90% points. Its count includes its share of the bonds, so a formally empty shell has one too.", "Energies are from the Fermi level, and states are counted down to −17 eV. A shell may have gaps between its marks, so its centre is a mean and needn't be a level. Weight in a distant band can pull a mark far out, and the centre too.", "Densities of states are of both spins, and are converged to about 5%, except beside narrow peaks and in dips. Those at the Fermi level are averaged over about 0.1 eV, so beside a steep edge they take in its tail.", "The rest of the states lies in shells that aren't named, such as most elements' outer s, or in no orbital, as between the atoms. Most metals' empty p shells aren't projected on, so their neighbours' counts and shares take in part of that weight.", "These states are calculated without spin–orbit coupling, which would split Bi 6p."], "values": {"filled_shells": {"Zr 4d": {"electrons_per_atom": 3.1, "centre_eV": -1.68, "lower_mark_eV": -4.4, "upper_mark_eV": -0.5}, "Bi 6s": {"electrons_per_atom": 1.6, "centre_eV": -11.59, "lower_mark_eV": -12.4, "upper_mark_eV": -8.7}, "Bi 6p": {"electrons_per_atom": 3.6, "centre_eV": -3.31, "lower_mark_eV": -5.0, "upper_mark_eV": -1.4}}, "states_at_the_fermi_level_per_eV_per_atom": 0.46, "mean_states_per_eV_per_atom_in_ranges_from_the_fermi_level": {"−1.5 to 0 eV": 0.91, "−0.3 to 0 eV": 0.34, "0 to 0.3 eV": 0.72, "0 to 1.5 eV": 0.97}, "shares_at_the_fermi_level_percent": {"Zr 4d": 90, "Bi 6p": 5, "Bi 6s": 1, "the rest": 5}, "states_at_the_fermi_level_per_eV_per_atom_of_its_element": {"Zr 4d": 0.61, "Bi 6s": 0.012, "Bi 6p": 0.062}}, "structure": {"cell": {"a": 11.096, "b": 3.877, "c": 7.504, "beta": 114.86}, "sites": [["Zr", "4i", 0.0227, 0, 0.2858], ["Zr", "4i", 0.3486, 0, 0.9501], ["Bi", "4i", 0.3288, 0, 0.3592]], "relaxed_in": "r²SCAN", "starting_structure": "a calculated one from the Alexandria database"}, "ground_state": {"method": "r²SCAN", "program": "our DFT code", "energy_above_hull_meV_per_atom": 49, "magnetic_order": "none"}, "notes_on_the_results": {"notes": ["Within 1.5 eV of the Fermi level the density of states, per eV and atom and averaged over about 0.1 eV, is highest (1.54) at −1.25 eV. It stays above half of that from −1.88 to −0.58 eV, which reaches beyond those 1.5 eV. Within 1.5 eV of the Fermi level it is lowest (0.31) at −0.25 eV.", "The remaining notes are on the crystal's structure and ground state.", "The crystal lies 49 meV per atom above another structure of this formula, one built by analogy with a form of Zr₂Sb, in space group I4/mmm."]}, "run_times": {"this_property": ["Our DFT code, r²SCAN single point with density of states (6 atoms, 10×10×10 k-mesh, 18×18×18 k-mesh for the density of states): 46 s on 16 vCPUs (AMD EPYC)."]}}